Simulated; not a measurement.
{"formula": "HfRhIrSn", "space_group": "I-4m2", "property": "orbital make-up of the electronic states", "method": {"name": "r²SCAN, with Löwdin's projections of the states", "program": "our DFT code", "known_error": "In our tests on 61 crystals, our DFT code and VASP agreed within 0.05 eV on a centre and 1 point on a share nine times in ten, but another choice of orbitals often changes a share by 10 to 60% of itself, and typically moves a centre by 0.1 eV, or by 0.3 for an early metal's d and 0.7 for a metal's p."}, "notes": ["Our DFT code projects the states on free atoms' orbitals, made orthogonal by Löwdin's method, and our own script averages over energy, so counts and shares are approximate.", "A shell's centre is the mean energy of the middle 80% of its filled states, over all its element's atoms, and its marks are the means around their 10% and 90% points. Its count includes its share of the bonds, so a formally empty shell has one too.", "Energies are from the Fermi level, and states are counted down to −12 eV, or −17 for Hf 5d, Sn 5s and Sn 5p. A shell may have gaps between its marks, so its centre is a mean and needn't be a level. Weight in a distant band can pull a mark far out, and the centre too.", "Densities of states are of both spins, and are converged to about 5%, except beside narrow peaks and in dips. Those at the Fermi level are averaged over about 0.1 eV, so beside a steep edge they take in its tail.", "The rest of the states lies in shells that aren't named, such as most elements' outer s, or in no orbital, as between the atoms. Most metals' empty p shells aren't projected on, so their neighbours' counts and shares take in part of that weight.", "These states are calculated without spin–orbit coupling, which would split Hf 5d, Ir 5d and Sn 5p."], "structure": {"cell": {"a": 4.227, "c": 7.515}, "sites": [["Hf", "2a", 0, 0, 0], ["Rh", "2c", 0, 0.5, 0.25], ["Ir", "2d", 0, 0.5, 0.75], ["Sn", "2b", 0, 0, 0.5]], "relaxed_in": "r²SCAN", "starting_structure": "a calculated one from the Alexandria database"}, "values": {"filled_shells": {"Hf 5d": {"electrons_per_atom": 3.0, "centre_eV": -3.69, "lower_mark_eV": -7.1, "upper_mark_eV": -1.2}, "Rh 4d": {"electrons_per_atom": 8.4, "centre_eV": -3.23, "lower_mark_eV": -5.3, "upper_mark_eV": -1.7}, "Ir 5d": {"electrons_per_atom": 8.1, "centre_eV": -3.5, "lower_mark_eV": -5.4, "upper_mark_eV": -1.8}, "Sn 5s": {"electrons_per_atom": 1.2, "centre_eV": -9.3, "lower_mark_eV": -10.6, "upper_mark_eV": -3.9}, "Sn 5p": {"electrons_per_atom": 2.8, "centre_eV": -4.72, "lower_mark_eV": -6.9, "upper_mark_eV": -1.5}}, "states_at_the_fermi_level_per_eV_per_atom": 0.16, "mean_states_per_eV_per_atom_in_ranges_from_the_fermi_level": {"−1.5 to 0 eV": 0.29, "−0.3 to 0 eV": 0.16, "0 to 0.3 eV": 0.56, "0 to 1.5 eV": 0.56}, "shares_at_the_fermi_level_percent": {"Rh 4d": 34, "Ir 5d": 27, "Hf 5d": 18, "Sn 5p": 14, "the rest": 6}, "states_at_the_fermi_level_per_eV_per_atom_of_its_element": {"Hf 5d": 0.11, "Rh 4d": 0.21, "Ir 5d": 0.17, "Sn 5s": 0.003, "Sn 5p": 0.087}}, "ground_state": {"method": "r²SCAN", "program": "our DFT code", "energy_above_hull_meV_per_atom": 52, "magnetic_order": "none"}, "notes_on_the_results": {"notes": ["Within 1.5 eV of the Fermi level the density of states, per eV and atom and averaged over about 0.1 eV, is highest (1.29) at +0.30 eV. It stays above half of that from +0.18 to +0.58 eV. Within 1.5 eV of the Fermi level it is lowest (0.14) at −0.05 eV."]}, "run_times": {"this_property": ["Our DFT code, r²SCAN single point with density of states (4 atoms, 10×10×10 k-mesh, 18×18×18 k-mesh for the density of states): 50 s on 4 vCPUs (AMD EPYC)."]}}